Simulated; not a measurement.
{"formula": "Cu2ZnSiS4", "space_group": "I-42m", "property": "relaxed structure and formation energy", "method": {"name": "r²SCAN", "program": "dft", "known_error": "On compounds other than oxides and halides in our tests, it missed measured formation enthalpies by 0.06 eV per atom and volumes by 1.6% on average. Its competing phases and elements may have used one too. Put on one zero, their energies agreed within 0.13 meV per atom in nine of ten, but about one magnetic run in fifty ended in another state."}, "notes": ["A learned potential took the relaxation's first steps, and DFT finished it. No distortion of lower symmetry was looked for, except any that an order of spins or orbitals brings, so the crystal may be unstable against one.", "The hull is built from a list of measured and predicted phases of these elements, in the same method. Most of those were relaxed by a learned potential and then loosely by DFT, which in a few left the potential's cell as it was.", "In our tests the cohesive energies of 22 transition metals missed by 0.4 eV per atom on average, and a compound carries its elements' errors in proportion.", "The formation energy is relative to fcc Cu, hcp Zn, diamond Si and orthorhombic S₈.", "r²SCAN puts Cu's and Ag's filled d levels too high, so such a compound's gap is typically 0.6 to 1.1 eV too narrow, and can close."], "caution": "Some of these results are doubtful; see the notes after them.", "values": {"formation_energy_eV_per_atom": -0.675, "energy_above_hull_meV_per_atom": 0, "cohesive_energy_eV_per_atom": 3.89, "band_gap_eV": 1.65, "gap_is_direct": true, "least_direct_gap_eV": 1.65, "density_g_per_cm3": 4.05, "volume_Å3_per_atom": 17.89, "magnetic_order": "none", "dimensions_of_bonding": 3, "is_polar": false, "nearest_neighbours_Å": {"Si–S": 2.15, "Cu–S": 2.28, "Zn–S": 2.35}, "neighbours": {"Cu": "4 S at 2.28 Å [CuS₄ tetrahedron]", "Zn": "4 S at 2.35 Å [ZnS₄ tetrahedron, angles 107 to 114°]", "Si": "4 S at 2.15 Å [SiS₄ tetrahedron]", "S": "1 Si at 2.15 Å, 2 Cu at 2.28 Å and 1 Zn at 2.35 Å"}, "shortest_distances_of_other_pairs_Å": {"Cu–Cu": 3.69, "Zn–Si": 3.69, "Cu–Zn": 3.7, "Cu–Si": 3.7}, "lowest_mixture_of_other_formulas": [{"formula": "Cu5Si2S7", "space_group": "C2", "share_of_atoms": 0.636, "formation_energy_eV_per_atom": -0.55, "structure_is_by_analogy": true}, {"formula": "ZnS", "space_group": "F-43m", "share_of_atoms": 0.25, "formation_energy_eV_per_atom": -0.982, "structure_is_from": "the Materials Project"}, {"formula": "SiS2", "space_group": "Ibam", "share_of_atoms": 0.085, "formation_energy_eV_per_atom": -0.759, "structure_is_from": "the Materials Project"}, {"formula": "Cu4Si", "space_group": "P2_13", "share_of_atoms": 0.028, "formation_energy_eV_per_atom": -0.081, "structure_is_from": "our own calculations"}], "energy_above_that_mixture_meV_per_atom": -12}, "measured": ["Measured on Cu2ZnSiS4 (α, orthorhombic): band gap 3.25 eV.", "Measured on Cu2ZnSiS4 (α, orthorhombic): band gap 3.04 eV.", "Measured on Cu2ZnSiS4 (orthorhombic, Pmn21): density 3.94 g/cm³.", "Measured on Cu2ZnSiS4 (α, orthorhombic): density 3.964 g/cm³ (X-ray density).", "Measured on Cu2ZnSiS4 (wurtz-stannite, Pmn21): smallest direct gap 3.32 eV (300 K).", "Measured on Cu2ZnSiS4 (wurtz-stannite, Pmn21): smallest direct gap 3.48 eV (single crystal, E parallel to c, extrapolated to 0 K, piezoreflectance).", "Measured on ZnCu2SiS4 (Pmn21): volume 18.26 Å³/atom (296 K, diffraction)."], "structure": {"cell": {"a": 5.225, "c": 10.486}, "sites": [["Cu", "4d", 0, 0.5, 0.25], ["Zn", "2a", 0, 0, 0], ["Si", "2b", 0, 0, 0.5], ["S", "8i", 0.2333, 0.2333, 0.3772]], "relaxed_in": "r²SCAN", "before_relaxation": {"source": "a calculated one from the Alexandria database", "space_group": "I-42m", "cell": {"a": 5.273, "c": 10.564}, "sites": [["Cu", "4d", 0, 0.5, 0.25], ["Zn", "2a", 0, 0, 0], ["Si", "2b", 0, 0, 0.5], ["S", "8i", 0.2327, 0.2327, 0.3769]]}}, "notes_on_the_results": {"notes": ["Through its 4 S, Cu shares corners with 4 Cu (Cu–S–Cu 108°), 4 Zn and 4 Si. Through its 4 S, Zn shares corners with 8 Cu and 4 Si. Through its 4 S, Si shares corners with 8 Cu and 4 Zn.", "The Cu₅Si₂S₇ in the mixture lies 8 meV per atom below a measured form, which is in space group Cc (COD 2107232).", "Another structure of this formula, one from the Materials Project in space group Pc, lies 4 meV per atom below the crystal, which counts as a tie, and has nearly the same volume.", "No moments survive from a start with parallel spins.", "The band gap is direct, at Γ."]}, "run_times": {"relaxation_and_ground_state": ["The learned potential PET-MAD, first guess at the structure, which DFT may not use (8 atoms): 9 s on 4 vCPUs (Intel Xeon).", "r²SCAN single point, 2 runs (8 atoms): 8 s (75 k-points, spin-polarised) and 8 s (245 k-points) on 4 vCPUs (AMD EPYC).", "r²SCAN relaxation (8 atoms, 75 k-points, 5 steps): 10 s on 4 vCPUs (AMD EPYC).", "r²SCAN single point with band energies, 2 runs (8 atoms, 75 k-points): 4 s (bands at 3 k-points) and 8 s (bands at 55 k-points) on 4 vCPUs (AMD EPYC).", "Together these used 3.1 vCPU-minutes."]}}